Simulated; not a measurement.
{"formula": "CaY2Ru", "space_group": "P4/mmm", "property": "Mössbauer parameters", "of": {"nucleus": "99Ru"}, "method": {"name": "r²SCAN", "program": "dft", "known_error": "In our tests its isomer shifts missed 11 measured ones by 0.06 mm/s on average, of a range of 1.9."}, "notes": ["The parameters are for atoms at rest. Velocities are for the γ ray of 89.4 keV. The coupling is eQVzz, for the excited level's tabulated quadrupole moment Q of +231 mb (Stone, IAEA, INDC(NDS)-0833, 2021).", "The isomer shift is against Ru metal, from the density at the nucleus by a straight line that is fitted to the measured shifts of 11 sites. Four of those are complex ions, which we calculated in salts of our own choice. We haven't compared this nucleus's calculated couplings with measured ones."], "values": {"sites": {"Ru": {"isomer_shift_mm_per_s": -0.01, "quadrupole_coupling_mm_per_s": 0.33, "Vzz_1e21_V_per_m2": 4.32, "asymmetry": 0, "Vzz_axis": "along c"}}}, "structure": {"cell": {"a": 3.444, "c": 9.643}, "sites": [["Ca", "1a", 0, 0, 0], ["Y", "2h", 0.5, 0.5, 0.3309], ["Ru", "1b", 0, 0, 0.5]], "relaxed_in": "r²SCAN", "starting_structure": "a calculated one from the Alexandria database"}, "ground_state": {"method": "r²SCAN", "program": "dft", "energy_above_hull_meV_per_atom": 32, "magnetic_order": "none"}, "notes_on_the_results": {"notes": ["By Löwdin's projections, Ru's d orbitals hold 7.52 electrons, and dxy + dx²−y² − (dxz + dyz)/2 − dz² is −0.12, with z along the axis of Vzz. These counts move charge from anions to cations, so they compare only between sites with like neighbours, and to about 0.03 electron. A positive imbalance makes Vzz more positive, but uneven p orbitals, which aren't counted, often outweigh it."]}, "run_times": {"this_property": ["r²SCAN single point with electric field gradients (4 atoms, 8,464 k-points): 14 s on 16 vCPUs (AMD EPYC).", "r²SCAN single point with electric field gradients (4 atoms, 3,468 k-points): 26 s on 4 vCPUs (AMD EPYC).", "r²SCAN single point (4 atoms, 1,960 k-points): 24 s on 4 vCPUs (AMD EPYC).", "Together these used 7.1 vCPU-minutes."]}}